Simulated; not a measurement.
{"formula": "Ti2AuZn", "space_group": "P4/mmm", "property": "electric field gradients and quadrupole couplings", "method": {"name": "r²SCAN", "program": "dft", "known_error": "These runs use the DFT code's usual PAW data, as the ground state did."}, "notes": ["The gradients are for atoms at rest. Vzz is the tensor's principal value of largest size. A coupling is the size of eQVzz/h, for the isotope's tabulated quadrupole moment Q (Stone, IAEA, INDC(NDS)-0833, 2021).", "Spin–orbit coupling is left out, which can move the gradients at and beside Au. In our tests it moved some heavy elements' by next to nothing, and Bi's in Bi₂Se₃ by over half.", "The gradients are those of the magnetic state, whose order, uneven filling of the orbitals or slight distortion can give a site a gradient or an asymmetry that the structure's symmetry forbids. Where it makes a site's atoms differ, the largest is given. An NQR line leaves out the hyperfine field of that order, which would split it.", "The remaining notes are on the crystal's structure and ground state.", "r²SCAN can give a metal moments that are too large, or that the real one lacks, and can choose the wrong order."], "caution": "Some of these results are doubtful; see the notes after them.", "values": {"sites": {"Ti": {"Vzz_1e21_V_per_m2": 2.24, "asymmetry": 0.79, "isotope": "49Ti", "quadrupole_coupling_size_MHz": 13.4, "highest_NQR_line_MHz": 2.68}, "Au": {"Vzz_1e21_V_per_m2": -24.9, "asymmetry": 0.0, "Vzz_axis": "along c", "isotope": "197Au", "quadrupole_coupling_size_MHz": 330, "highest_NQR_line_MHz": 165}, "Zn": {"Vzz_1e21_V_per_m2": -4.34, "asymmetry": 0.0, "isotope": "67Zn", "quadrupole_coupling_size_MHz": 12.8, "highest_NQR_line_MHz": 3.84}}}, "structure": {"cell": {"a": 4.012, "c": 4}, "sites": [["Ti", "2e", 0, 0.5, 0.5], ["Au", "1a", 0, 0, 0], ["Zn", "1c", 0.5, 0.5, 0]], "relaxed_in": "r²SCAN", "starting_structure": "a calculated one from the Alexandria database"}, "ground_state": {"method": "r²SCAN", "program": "dft", "energy_above_hull_meV_per_atom": 4, "magnetic_order": "antiferromagnetic"}, "notes_on_the_results": {"notes": ["By Löwdin's projections in the DFT code, Au's d orbitals hold 9.56 electrons, and dxy + dx²−y² − (dxz + dyz)/2 − dz² is +0.05, with z along the axis of Vzz. These counts move charge from anions to cations, so they compare only between sites with like neighbours, and to about 0.03 electron. A positive imbalance makes Vzz more positive, but uneven p orbitals, which aren't counted, often outweigh it.", "The gradient at Au is less sure than the known error says. Those of linear gold(I) were 11 to 38% too small, and those of square-planar gold(III) up to 1.9 mm/s off, most of all where the measured one is near zero.", "At Ti and Zn, a coarser mesh of k-points may change the gradient by up to a quarter, or by 0.04 × 10²¹ V/m² where it is small."]}, "run_times": {"this_property": ["r²SCAN single point with electric field gradients (8 atoms, 3,072 k-points, spin-polarised): 45 s on 16 vCPUs (Intel Xeon).", "r²SCAN single point with electric field gradients on a coarser k-mesh as a check (8 atoms, 1,440 k-points, spin-polarised): 69 s on 4 vCPUs (Intel Xeon).", "r²SCAN single point (8 atoms, 1,728 k-points, spin-polarised): 23 s on 16 vCPUs (AMD EPYC).", "Together these used 23 vCPU-minutes."]}}